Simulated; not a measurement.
{"formula": "CoIrGaAl", "space_group": "F-43m", "property": "plasma frequency and Fermi velocity", "method": {"name": "r²SCAN", "program": "The DFT code and BoltzTraP2 26.3.1", "known_error": "In our tests on 28 metals, its plasma frequencies missed the measured ones by 13% in the median and were mostly too high, most of all in the magnets Fe and FeSn, at 1.7 and 2.6 times the measured."}, "notes": ["BoltzTraP2 interpolated the bands from 189 irreducible k-points. The sums over the Fermi surface are at 300 K, without spin–orbit coupling, averaged over magnetic domains. The plasma frequency is Drude's, unscreened. All electrons are taken to have one mean free path λ, which isn't calculated. Correlations that make electrons heavier are left out.", "These are the figures of the magnetic order that is given, and can change much with that order.", "The remaining notes are on the crystal's structure and ground state.", "r²SCAN puts the magnetic metals Cr, Fe and Co too low in energy beside many of their compounds, so one that has been made can seem unstable, most of all where that element is among its competing phases.", "r²SCAN can give a metal moments that are too large, or that the real one lacks, and can choose the wrong order."], "structure": {"cell": {"a": 5.897}, "sites": [["Co", "4a", 0, 0, 0], ["Ir", "4b", 0.5, 0.5, 0.5], ["Ga", "4c", 0.25, 0.25, 0.25], ["Al", "4d", 0.75, 0.75, 0.75]], "relaxed_in": "r²SCAN", "starting_structure": "a calculated one from the Alexandria database"}, "values": {"plasma_frequency_eV": 4.58, "rms_fermi_velocity_1e5_m_per_s": 6.66, "resistivity_times_mean_free_path_1e-16_ohm_m2": 16.3}, "ground_state": {"method": "r²SCAN", "program": "dft", "energy_above_hull_meV_per_atom": 37, "magnetic_order": "antiferromagnetic"}, "notes_on_the_results": {"notes": ["On their own k-mesh, these sums have 0.23 states per eV and atom at the Fermi level."]}, "run_times": {"this_property": ["r²SCAN single point with band energies, 3 runs (8 atoms, 2,048 k-points, spin-polarised): from 27 s (bands at 84 k-points) to 40 s (bands at 320 k-points) on 16 vCPUs (Intel Xeon), summing to 96 s.", "BoltzTraP2, band interpolation and Boltzmann transport, 2 runs (8 atoms, 10 bands): 21 s (84 irreducible k-points) and 24 s (189 irreducible k-points) on 4 vCPUs (AMD EPYC).", "Together these used 29 vCPU-minutes."]}}